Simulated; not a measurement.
{"formula": "RhIrPt2", "space_group": "R3m", "property": "Mössbauer parameters", "of": {"nucleus": "193Ir"}, "method": {"name": "r²SCAN", "program": "dft", "known_error": "These runs use's own PAW data, which differ from the ground state's."}, "notes": ["Spin–orbit coupling is left out, which can move the gradients at and beside Ir and Pt. In our tests it moved some heavy elements' by next to nothing, and Bi's in Bi₂Se₃ by over half."], "structure": {"cell": {"a": 2.744, "c": 26.952}, "sites": [["Rh", "3a", 0, 0, 0], ["Ir", "3a", 0, 0, 0.255], ["Pt", "3a", 0, 0, 0.5044], ["Pt", "3a", 0, 0, 0.7504]], "relaxed_in": "r²SCAN", "starting_structure": "a calculated one from the Alexandria database"}, "values": {"sites": {"Ir": {"isomer_shift_mm_per_s": 0.11, "quadrupole_splitting_mm_per_s": 0.67, "Vzz_1e21_V_per_m2": 4.35, "asymmetry": 0, "Vzz_axis": "along c"}}}, "ground_state": {"method": "r²SCAN", "program": "dft", "energy_above_hull_meV_per_atom": 27, "magnetic_order": "none"}, "notes_on_the_results": {"notes": ["The parameters are for atoms at rest. Velocities are for the γ ray of 73 keV. The splitting has the sign of eQVzz, for the ground level's tabulated quadrupole moment Q of +751 mb (Stone, IAEA, INDC(NDS)-0833, 2021).", "By Löwdin's projections in the DFT code, Ir's d orbitals hold 7.83 electrons, and dxy + dx²−y² − (dxz + dyz)/2 − dz² is +0.04, with z along the axis of Vzz. These counts move charge from anions to cations, so they compare only between sites with like neighbours, and to about 0.03 electron. A positive imbalance makes Vzz more positive, but uneven p orbitals, which aren't counted, often outweigh it.", "The isomer shift is against Ir metal, from the density at the nucleus by a straight line that is fitted to the measured shifts of 7 sites. So few sites make the known error itself unsure, and five of them are complex ions, which we calculated in salts of our own choice."]}, "run_times": {"this_property": ["r²SCAN single point with electric field gradients (4 atoms, 21,296 k-points): 2.1 min on 4 vCPUs (Intel Xeon).", "r²SCAN single point with electric field gradients on a coarser k-mesh as a check (4 atoms, 6,912 k-points): 41 s on 4 vCPUs (Intel Xeon).", "r²SCAN single point (4 atoms, 3,456 k-points): 27 s on 4 vCPUs (AMD EPYC).", "Together these used 13 vCPU-minutes."]}}